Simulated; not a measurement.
{"formula": "Zr2Zn3In3", "space_group": "Pmmm", "property": "relaxed structure and formation energy", "method": {"name": "r²SCAN", "program": "dft", "known_error": "On alloys and other crystals with few anions or none in our tests, it missed measured formation enthalpies by 0.05 eV per atom and volumes by 1.5% on average. Its competing phases and elements may have used any of our builds. Put on one zero, their energies agreed within 0.13 meV per atom in nine of ten, but about one magnetic run in fifty ended in another state."}, "notes": ["A learned potential took the relaxation's first steps, and DFT finished it. No distortion of lower symmetry was looked for, except any that an order of spins or orbitals brings, so the crystal may be unstable against one.", "The hull is built from a list of measured and predicted phases of these elements, in the same method. Most of those were relaxed by a learned potential and then loosely by DFT, which in a few left the potential's cell as it was.", "In our tests the cohesive energies of 22 transition metals missed by 0.4 eV per atom on average, and a compound carries its elements' errors in proportion.", "The states at the Fermi level are averaged over about 0.1 eV.", "A label such as Zn1 counts that element's sites, in the structure's order.", "The formation energy is relative to ω-Zr (lower in r²SCAN than its usual form), hcp Zn and tetragonal In."], "structure": {"cell": {"a": 4.225, "b": 4.258, "c": 8.474}, "sites": [["Zr", "2q", 0, 0, 0.2455], ["Zn", "1b", 0.5, 0, 0], ["Zn", "2t", 0.5, 0.5, 0.236], ["In", "1d", 0.5, 0, 0.5], ["In", "1e", 0, 0.5, 0], ["In", "1g", 0, 0.5, 0.5]], "relaxed_in": "r²SCAN", "before_relaxation": {"source": "a calculated one from the Alexandria database", "space_group": "Pmmm", "cell": {"a": 4.261, "b": 4.287, "c": 8.544}, "sites": [["Zr", "2q", 0, 0, 0.2454], ["Zn", "1b", 0.5, 0, 0], ["Zn", "2t", 0.5, 0.5, 0.2365], ["In", "1d", 0.5, 0, 0.5], ["In", "1e", 0, 0.5, 0], ["In", "1g", 0, 0.5, 0.5]]}}, "values": {"formation_energy_eV_per_atom": -0.361, "energy_above_hull_meV_per_atom": 10, "cohesive_energy_eV_per_atom": 3.23, "band_gap_eV": 0.0, "states_at_fermi_level_per_eV_per_atom": 0.27, "unenhanced_sommerfeld_coefficient_mJ_per_K2_per_mol_of_atoms": 0.64, "density_g_per_cm3": 7.87, "volume_Å3_per_atom": 19.06, "magnetic_order": "none", "dimensions_of_bonding": 3, "is_polar": false, "nearest_neighbours_Å": {"Zn–In": 2.91, "Zn–Zn": 2.92, "Zr–Zn": 2.97, "In–In": 3.0}, "neighbours": {"Zr": "6 Zn (2 at 2.97 and 4 at 3.00 Å) and 6 In (2 at 2.98, 2 at 3.02 and 2 at 3.03 Å) [cuboctahedron]", "Zn1": "4 Zn at 2.92 Å, 4 Zr at 2.97 Å and 4 In at 3.00 Å [cuboctahedron]", "Zn2": "6 In (2 at 2.91, 2 at 3.08 and 2 at 3.09 Å), 2 Zn at 2.92 Å and 4 Zr at 3.00 Å [cuboctahedron]", "In1": "4 In at 3.00 Å, 4 Zr at 3.02 Å and 4 Zn at 3.09 Å [cuboctahedron]", "In2": "8 Zn (4 at 2.91 and 4 at 3.00 Å) and 4 Zr at 2.98 Å [cuboctahedron]", "In3": "4 In at 3.00 Å, 4 Zr at 3.03 Å and 4 Zn at 3.08 Å [cuboctahedron]"}, "lowest_mixture_of_other_formulas": [{"formula": "ZrZn2In", "space_group": "P4/mmm", "share_of_atoms": 0.5, "formation_energy_eV_per_atom": -0.359, "structure_is_from": "Alexandria"}, {"formula": "ZrZnIn2", "space_group": "P4/mmm", "share_of_atoms": 0.5, "formation_energy_eV_per_atom": -0.351, "structure_is_by_analogy": true}], "energy_above_that_mixture_meV_per_atom": -6}, "notes_on_the_results": {"notes": ["The crystal lies 10 meV per atom above another structure of this formula, one built by analogy with a form of Zr₂Zn₃Ga₃, in space group Pmmm too but with its atoms arranged differently. That structure has a formation energy of −0.371 eV per atom and 19.0 Å³ per atom, and is listed with 8 atoms in its primitive cell. On its own mesh of k-points, that structure's gap is zero in r²SCAN.", "No lower state came from starting with parallel spins."]}, "run_times": {"relaxation_and_ground_state": ["The learned potential PET-MAD, first guess at the structure, which DFT may not use (8 atoms): 10 s on 4 vCPUs (AMD EPYC).", "r²SCAN single point, 5 runs (8 atoms): from 9 s (216 k-points, light settings) to 16 s (576 k-points) on 4 vCPUs (AMD EPYC), summing to 69 s.", "r²SCAN relaxation, 2 runs (8 atoms): 10 s (252 k-points, 5 steps) and 11 s (576 k-points, 3 steps) on 16 vCPUs (AMD EPYC).", "r²SCAN single point with band energies (8 atoms, 294 k-points, bands at 263 k-points): 8 s on 16 vCPUs (AMD EPYC).", "Together these used 13 vCPU-minutes."]}}